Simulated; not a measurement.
{"formula": "ScRuAs", "space_group": "P-62m", "property": "Mössbauer parameters", "of": {"nucleus": "99Ru"}, "method": {"name": "r²SCAN", "program": "dft", "known_error": "In our tests its isomer shifts missed 11 measured ones by 0.06 mm/s on average, of a range of 1.9."}, "notes": ["The parameters are for atoms at rest. Velocities are for the γ ray of 89.4 keV. The coupling is eQVzz, for the excited level's tabulated quadrupole moment Q of +231 mb (Stone, IAEA, INDC(NDS)-0833, 2021).", "The isomer shift is against Ru metal, from the density at the nucleus by a straight line that is fitted to the measured shifts of 11 sites. Four of those are complex ions, which we calculated in salts of our own choice. We haven't compared this nucleus's calculated couplings with measured ones."], "values": {"sites": {"Ru": {"isomer_shift_mm_per_s": -0.52, "quadrupole_coupling_mm_per_s": -0.11, "Vzz_1e21_V_per_m2": -1.47, "asymmetry": 0.71, "Vzz_axis": "at right angles to c"}}}, "structure": {"cell": {"a": 6.694, "c": 3.745}, "sites": [["Sc", "3f", 0.4091, 0, 0], ["Ru", "3g", 0.7565, 0, 0.5], ["As", "1a", 0, 0, 0], ["As", "2d", "1/3", "2/3", 0.5]], "relaxed_in": "r²SCAN", "starting_structure": "a calculated one, made by putting other elements into a structure from the Materials Project or the Crystallography Open Database and relaxing it with the learned potential PET-OMat"}, "ground_state": {"method": "r²SCAN", "program": "dft", "energy_above_hull_meV_per_atom": 0, "magnetic_order": "none"}, "notes_on_the_results": {"notes": ["By Löwdin's projections, Ru's d orbitals hold 7.54 electrons, and dxy + dx²−y² − (dxz + dyz)/2 − dz² is +0.02, with z along the axis of Vzz. These counts move charge from anions to cations, so they compare only between sites with like neighbours, and to about 0.03 electron. A positive imbalance makes Vzz more positive, but uneven p orbitals, which aren't counted, often outweigh it."]}, "run_times": {"this_property": ["r²SCAN single point with electric field gradients (9 atoms, 3,168 k-points): 20 s on 16 vCPUs (AMD EPYC).", "r²SCAN single point with electric field gradients (9 atoms, 1,700 k-points): 43 s on 4 vCPUs (AMD EPYC).", "r²SCAN single point (9 atoms, 832 k-points): 32 s on 4 vCPUs (AMD EPYC).", "Together these used 10 vCPU-minutes."]}}